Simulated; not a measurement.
{"formula": "Nb6Co16Si7", "space_group": "Fm-3m", "property": "electric field gradients and quadrupole couplings", "method": {"name": "r²SCAN", "program": "dft", "known_error": "In our tests on 74 crystals, none a known magnet or with a U, 83 quadrupole couplings lay typically 10% from the measured ones, but small ones can be far off, and in four salts with nearly degenerate d orbitals Fe's Mössbauer splittings were mostly 1.6 to 3 times too large."}, "notes": ["The gradients are for atoms at rest. Vzz is the tensor's principal value of largest size. A coupling is the size of eQVzz/h, for the isotope's tabulated quadrupole moment Q (Stone, IAEA, INDC(NDS)-0833, 2021). A site's number counts its element's sites in the structure's order.", "The gradients are those of the magnetic state, whose order, uneven filling of the orbitals or slight distortion can give a site a gradient or an asymmetry that the structure's symmetry forbids. Where it makes a site's atoms differ, the largest is given. An NQR line leaves out the hyperfine field of that order, which would split it.", "The remaining notes are on the crystal's structure and ground state.", "r²SCAN can give a metal moments that are too large, or that the real one lacks, and can choose the wrong order."], "structure": {"cell": {"a": 11.165}, "sites": [["Nb", "24e", 0.2952, 0, 0], ["Co", "32f", 0.1185, 0.1185, 0.1185], ["Co", "32f", 0.3289, 0.3289, 0.3289], ["Si", "4a", 0, 0, 0], ["Si", "24d", 0, 0.25, 0.25]], "relaxed_in": "r²SCAN", "starting_structure": "a calculated one from the Materials Project"}, "values": {"sites": {"Nb": {"Vzz_1e21_V_per_m2": 3.63, "asymmetry": 0.0, "Vzz_axis": "along ⟨100⟩", "isotope": "93Nb", "quadrupole_coupling_size_MHz": 28.1, "highest_NQR_line_MHz": 4.69}, "Co1": {"Vzz_1e21_V_per_m2": -0.28, "asymmetry": 0.0, "isotope": "59Co", "quadrupole_coupling_size_MHz": 2.81, "highest_NQR_line_MHz": 0.603}, "Co2": {"Vzz_1e21_V_per_m2": 1.38, "asymmetry": 0.0, "isotope": "59Co", "quadrupole_coupling_size_MHz": 14.0, "highest_NQR_line_MHz": 2.99}, "Si1": {"Vzz_1e21_V_per_m2": 0.0}, "Si2": {"Vzz_1e21_V_per_m2": -2.74, "asymmetry": 0.61}}}, "ground_state": {"method": "r²SCAN", "program": "dft", "energy_above_hull_meV_per_atom": 0, "magnetic_order": "antiferromagnetic"}, "notes_on_the_results": {"notes": ["Among the atoms of Nb, Vzz lies along 3 different directions.", "By Löwdin's projections, Nb's d orbitals hold 4.31 electrons, and dxy + dx²−y² − (dxz + dyz)/2 − dz² is −0.03, with z along the axis of Vzz. These counts move charge from anions to cations, so they compare only between sites with like neighbours, and to about 0.03 electron. A positive imbalance makes Vzz more positive, but uneven p orbitals, which aren't counted, often outweigh it.", "At Co1, Co2 and Si2, a coarser mesh of k-points may change the gradient by up to a quarter, or by 0.04 × 10²¹ V/m² where it is small."]}, "run_times": {"this_property": ["r²SCAN single point with electric field gradients, 2 runs (29 atoms, spin-polarised): 56 s (7×7×7 k-mesh) and 59 s (6×6×6 k-mesh) on 16 vCPUs (AMD EPYC).", "r²SCAN single point (29 atoms, 7×7×7 k-mesh, spin-polarised): 84 s on 16 vCPUs (AMD EPYC).", "Together these used 53 vCPU-minutes."]}}